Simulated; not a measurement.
{"formula": "Cs2CuScI6", "space_group": "Fm-3m", "property": "effective masses", "method": {"name": "r²SCAN+rVV10 without spin–orbit coupling or phonons, as the bare bands' conductivity masses, averaged over each edge's carriers at 300 K", "program": "The DFT code and BoltzTraP2 26.3.1", "known_error": "In our tests against HSE06 with spin–orbit coupling, r²SCAN's mean masses were 8% off for the electrons of 12 semiconductors and 13% off for the holes of nine, which were mostly too light."}, "notes": ["The distance to the next band is the least at one k-point, among the states within 0.1 eV of the edge.", "Spin–orbit coupling on its heavy atoms can change the masses markedly.", "Spin–orbit coupling splits a degenerate valence top, and in our tests on nine cubic crystals made the holes' density-of-states mass 1.8 times lighter.", "The remaining notes are on the crystal's structure and ground state.", "r²SCAN binds monovalent Cu in halides too weakly against divalent Cu and the metal, by 0.3 to 0.5 eV for each Cu atom in our tests against measurement. So it makes the real CuCl, CuBr and CuI unstable, and halides with less Cu too stable.", "r²SCAN+rVV10 puts Cu's and Ag's filled d levels too high, so such a compound's gap is typically 1 to 2 eV too narrow, and can close.", "With spin–orbit coupling a gap in r²SCAN+rVV10 is usually too narrow, so it needn't be nearer the real one than the gap without."], "structure": {"cell": {"a": 11.486}, "sites": [["Cs", "8c", 0.25, 0.25, 0.25], ["Cu", "4a", 0, 0, 0], ["Sc", "4b", 0.5, 0.5, 0.5], ["I", "24e", 0.2485, 0, 0]], "relaxed_in": "r²SCAN+rVV10", "starting_structure": "a calculated one from the Alexandria database"}, "values": {"electron_mass_mₑ": 0.63, "electron_density_of_states_mass_mₑ": 1.2, "effective_density_of_conduction_states_at_300_K_per_cm3": 3.3e+19, "conduction_bottom_at": "X", "distance_to_the_next_conduction_band_eV": 0.04, "hole_mass_mₑ": 0.97, "hole_density_of_states_mass_mₑ": 6.9, "effective_density_of_valence_states_at_300_K_per_cm3": 4.6e+20, "valence_top_at": "L", "distance_to_the_next_valence_band_eV": 0.0}, "ground_state": {"method": "r²SCAN+rVV10", "program": "dft", "energy_above_hull_meV_per_atom": 64, "magnetic_order": "none"}, "notes_on_the_results": {"notes": ["Two bands meet at the valence top, to within 5 meV."]}, "run_times": {"this_property": ["r²SCAN+rVV10 single point with band energies (10 atoms, 3×3×3 k-mesh, bands at 10 k-points): 9 s on 4 vCPUs (Intel Xeon).", "r²SCAN+rVV10 single point with band energies, 5 runs (10 atoms, 3×3×3 k-mesh): from 11 s (bands at 73 k-points) to 36 s (bands at 320 k-points) on 16 vCPUs, summing to 92 s.", "BoltzTraP2, band interpolation and Boltzmann transport (10 atoms, 6 bands, 396 irreducible k-points): 10 s on 4 vCPUs (AMD EPYC).", "Together these used 26 vCPU-minutes."]}}